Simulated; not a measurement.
{"formula": "Sc2ZrIn", "space_group": "I-4m2", "property": "altermagnetism and spin splitting", "method": {"name": "r²SCAN", "program": "dft", "known_error": "Its classing of a given order agreed with a second analysis for all 137 antiferromagnets in our tests, so it is as sure as the calculated order and structure."}, "notes": ["In the calculated order, spins are opposed in half of the Zr–Zr pairs at 4.36 Å and in half at 5.72 Å. The real crystal's pattern can be another.", "The remaining notes are on the crystal's structure and ground state.", "r²SCAN can give a metal moments that are too large, or that the real one lacks, and can choose the wrong order."], "caution": "The crystal's structure or ground state is in some doubt; see the notes after the results.", "structure": {"cell": {"a": 4.363, "c": 9.629}, "sites": [["Sc", "2a", 0, 0, 0], ["Sc", "2c", 0, 0.5, 0.25], ["Zr", "2b", 0, 0, 0.5], ["In", "2d", 0, 0.5, 0.75]], "relaxed_in": "r²SCAN", "starting_structure": "a calculated one from the Alexandria database"}, "values": {"is_altermagnet": false, "largest_spin_moment_within_a_sphere_μB": 0.64}, "ground_state": {"method": "r²SCAN", "program": "dft", "energy_above_hull_meV_per_atom": 54, "magnetic_order": "antiferromagnetic"}, "notes_on_the_results": {"notes": ["It isn't an altermagnet, since a translation takes one spin's atoms to the other's, which makes the two spins' bands the same at every k-point. None of the orders that were searched is one.", "The remaining notes are on the crystal's structure and ground state.", "In its magnetic order, a distortion strains the crystal by up to 0.4% and shifts atoms by up to 0.01 Å, which is averaged out in the structure that is given."]}}